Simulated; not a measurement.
{"formula": "Pt4Ga3Al", "space_group": "R3", "property": "electric field gradients and quadrupole couplings", "method": {"name": "r²SCAN", "program": "dft", "known_error": "These runs use's own PAW data, which differ from the ground state's."}, "notes": ["The gradients are for atoms at rest. Vzz is the tensor's principal value of largest size. A coupling is the size of eQVzz/h, for the isotope's tabulated quadrupole moment Q (Stone, IAEA, INDC(NDS)-0833, 2021). A site's number counts its element's sites in the structure's order.", "Spin–orbit coupling is left out, which can move the gradients at and beside Pt. In our tests it moved some heavy elements' by next to nothing, and Bi's in Bi₂Se₃ by over half."], "caution": "Some of these results are doubtful; see the notes after them.", "structure": {"cell": {"a": 6.944, "c": 8.495}, "sites": [["Pt", "3a", 0, 0, 0], ["Pt", "9b", 0.0354, 0.7676, 0.4661], ["Ga", "9b", 0.1023, 0.3934, 0.902], ["Al", "3a", 0, 0, 0.6933]], "relaxed_in": "r²SCAN", "starting_structure": "a calculated one from the Open Quantum Materials Database"}, "values": {"sites": {"Pt1": {"Vzz_1e21_V_per_m2": 1.75, "asymmetry": 0.0, "Vzz_axis": "along c (towards a neighbouring Al)"}, "Pt2": {"Vzz_1e21_V_per_m2": 1.99, "asymmetry": 0.34, "Vzz_axis": "at 55° to its shortest bond (to Ga)"}, "Ga": {"Vzz_1e21_V_per_m2": -3.95, "asymmetry": 0.22, "isotope": "69Ga", "quadrupole_coupling_size_MHz": 16.3, "highest_NQR_line_MHz": 8.24}, "Al": {"Vzz_1e21_V_per_m2": -1.59, "asymmetry": 0.0, "isotope": "27Al", "quadrupole_coupling_size_MHz": 5.63, "highest_NQR_line_MHz": 1.69}}}, "ground_state": {"method": "r²SCAN", "program": "dft", "energy_above_hull_meV_per_atom": 27, "magnetic_order": "none"}, "notes_on_the_results": {"notes": ["By Löwdin's projections in the DFT code, Pt1's d orbitals hold 9.04 electrons, and dxy + dx²−y² − (dxz + dyz)/2 − dz² is +0.02, with z along the axis of Vzz; Pt2's d orbitals hold 9.03 electrons, and dxy + dx²−y² − (dxz + dyz)/2 − dz² is +0.03, with z along the axis of Vzz. These counts move charge from anions to cations, so they compare only between sites with like neighbours, and to about 0.03 electron. A positive imbalance makes Vzz more positive, but uneven p orbitals, which aren't counted, often outweigh it.", "The gradient at Pt1 and Pt2 is what is left of large parts that cancel.", "At Ga and Al, a coarser mesh of k-points may change the gradient by up to a quarter, or by 0.04 × 10²¹ V/m² where it is small.", "We haven't compared a gradient at Pt1 and Pt2 with measurement, so the known error doesn't cover it."]}, "run_times": {"this_property": ["r²SCAN single point with electric field gradients (8 atoms, 3,456 k-points): 85 s on 4 vCPUs (Intel Xeon).", "r²SCAN single point with electric field gradients on a coarser k-mesh as a check (8 atoms, 1,458 k-points): 73 s on 4 vCPUs (Intel Xeon).", "r²SCAN single point (8 atoms, 686 k-points): 47 s on 4 vCPUs (AMD EPYC).", "Together these used 14 vCPU-minutes."]}}